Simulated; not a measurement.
{"material": "amorphous SiO₂/largely crystalline HfO₂ with an oxide layer of Pm, at 3.6×10¹⁴ cations/cm²", "family": "thinner and thicker dipole layers between amorphous silica and largely crystalline hafnia", "design": {"dopant": "Pm", "codopant": null, "share": 50, "cations": 4}, "added_cations_1e14_per_cm2": {"Pm": 3.63}, "method": "Learned potentials made this structure. NEP89 quenched the two films, and PET-MAD relaxed them, and then, with every mass set to 25 u, melted the middle of the stack at 5000 K, held it at 3200 K for 4.5 ps, cooled it to 1400 K in 9 ps and then to 100 K, and relaxed it. r²SCAN in our DFT code at 500 eV (PAW, Γ point, dipole correction) then relaxed it for up to 12 steps, towards 0.12 eV/Å. Atoms tagged 0 stayed where the potentials put them, and those tagged 2 moved as one body. The undoped stacks' and crystalline oxides' values were calculated beforehand in our DFT code, with the same PAW files. A threshold shift is the vacuum step of a blank, which is the same stack with a layer of HfO₂, less this stack's. The learned potential is poor for open 4f shells, so it melted La in place of Pm, and only the DFT relaxation tells the two apart. There Pm is trivalent, with its 4f electrons held in the core, so their levels are left out of the gap. The blank's layer has as many cations as this one. What HSE06 adds to the blank is taken from a blank with eight. No cell was tested for whether bonds still join the silica to the hafnia.", "check_against_measurements": "At this dose the method failed its check. With La, Al and Y, mean shifts from the blank were 0.165 V off, where predicting no shift gives 0.166, though the three came out in the measured order. From the stack with no layer, which wasn't the check's zero, they were 0.05 V off. The measured values were interpolated or scaled from other doses, and the other elements and quantities are unchecked at this one. No measured shift was compared for Pm.", "limits": "There is no silicon channel, gate metal or fixed charge, and the layer was put at the interface by hand. The potentials have no explicit long-range electrostatics. PET-MAD's energies favour large dipoles more than r²SCAN's do, so it probably exaggerates differences between layers. The slab's free faces can set its gap. The melt's height is fixed by an assumed volume for each oxide, which the added thickness mostly repeats.", "note": "This is one small glass. Its step scatters from glass to glass by 0.6 to 1.2 V, depending on the layer, so only the mean of many is a prediction. A state's shares are as our DFT code divides it among the atoms, and another division would give other shares.", "caution": "Some of these results are doubtful; see the notes after them.", "zero_of_the_shifts": "The blank only adds HfO₂ to HfO₂, which should shift nothing, yet its vacuum step lies 0.21 ± 0.05 V from that of the stack with no layer, for an unknown cause. So the zero of these shifts is unsure by about that much, and those from the blank were mostly more negative than the measured ones.", "threshold_shift_of_all_cells_V": {"mean": -0.421, "standard_error": 0.082, "cells": 128, "mean_from_the_stack_with_no_layer": -0.207}, "r2SCAN": {"vacuum_step_hafnia_less_silica_eV": -1.321, "slab_gap_eV": 4.419, "highest_filled_state_shares": {"O": 0.96, "Si": 0.0, "Hf": 0.04, "Pm": 0.0}, "lowest_empty_state_shares": {"O": 0.44, "Si": 0.0, "Hf": 0.42, "Pm": 0.14}, "threshold_shift_V": -0.995, "largest_force_left_eV_per_angstrom": 0.526, "dopants": {"Pm": {"effective_coordination_number": 4.84, "oxygen_bond_angstrom": 2.353, "share_of_its_oxygens_on_Si": 0.39, "share_of_its_oxygens_on_Hf": 0.83}}, "Si_O_Si_bridges": 42, "oxygens_on_one_Si": 12, "O_O_bonds": 0}, "structure_from_the_learned_potentials": {"cell_angstrom": [10.5, 10.5, 28.0], "elements": "O O Si O Si O O O O O Si Si O O O O O O O Si O O Si O O O O O Si O O O O Si O Si O Si O O Si O O O Si O O O Si O Si Si Si Si Si O O O O O O O O O Si Si Si Si O Si O Si Hf O O O Hf Hf O O O O O O Hf Hf O O O O O O O O O O O O O O O Hf Hf O O Hf Hf O O Hf Hf O O O Hf O O Hf Hf Hf O Hf O O O O O Hf O O Hf Hf O Hf O O O O Hf Hf O O Hf Hf O O Pm O O Pm O Pm Pm O", "tags": "0001001101111000001110110011010100000101011001001011111111001111100000001122122121212221211112212222221121111222212211221121211222112111121211121111111111", "positions_angstrom": [[3.497, 2.172, 6.255], [4.709, 10.22, 8.582], [0.591, 2.062, 8.617], [7.367, 2.472, 9.415], [2.102, 1.363, 6.265], [1.678, 7.81, 5.158], [0.535, 2.064, 10.233], [4.358, 4.459, 12.838], [9.574, 1.588, 8.274], [8.666, 0.251, 10.392], [6.989, 4.004, 9.693], [9.548, 5.18, 11.23], [5.802, 4.026, 10.764], [1.025, 2.388, 5.6], [9.637, 4.157, 6.348], [4.038, 8.484, 5.81], [7.383, 0.137, 8.224], [5.687, 0.768, 6.415], [4.785, 8.398, 10.624], [5.08, 5.199, 11.617], [10.226, 6.209, 10.232], [10.448, 8.305, 8.89], [4.589, 1.053, 9.605], [8.293, 4.572, 10.448], [1.365, 6.654, 7.538], [8.922, 6.267, 7.969], [8.271, 8.06, 10.032], [2.336, 7.78, 9.801], [2.509, 8.99, 5.916], [7.861, 7.161, 14.445], [2.26, 10.498, 5.39], [3.352, 1.746, 10.456], [4.19, 7.248, 8.186], [8.236, 1.189, 9.092], [9.948, 6.637, 5.623], [6.011, 10.142, 7.557], [7.526, 5.428, 5.928], [3.896, 7.357, 9.788], [5.747, 3.474, 6.33], [4.751, 5.915, 15.266], [4.978, 2.168, 6.87], [8.904, 6.09, 12.469], [0.117, 4.123, 11.779], [4.911, 2.234, 8.513], [9.001, 5.64, 6.477], [1.179, 3.598, 15.074], [5.216, 6.1, 6.29], [1.629, 1.094, 7.814], [0.192, 2.473, 11.772], [0.963, 3.523, 7.977], [4.677, 9.634, 11.654], [9.377, 7.176, 9.231], [0.04, 10.161, 15.865], [2.994, 1.242, 11.988], [7.462, 6.047, 13.318], [4.114, 5.962, 10.579], [6.249, 6.186, 12.262], [1.575, 1.934, 12.501], [6.573, 4.87, 8.383], [2.074, 9.091, 7.468], [9.452, 9.43, 14.866], [5.44, 0.43, 10.887], [9.46, 2.02, 12.682], [3.771, 1.614, 13.37], [8.788, 9.269, 11.069], [6.244, 4.941, 6.776], [4.938, 7.596, 6.818], [1.471, 7.997, 8.463], [6.199, 8.6, 7.09], [1.042, 6.544, 5.939], [1.518, 5.007, 5.655], [0.704, 3.779, 6.375], [9.68, 1.016, 18.67], [3.065, 0.944, 16.567], [6.335, 6.55, 21.027], [9.835, 4.027, 20.837], [6.9, 3.619, 18.657], [8.085, 5.435, 21.319], [8.081, 9.314, 22.773], [0.8, 9.152, 16.859], [6.335, 4.026, 20.836], [8.134, 5.271, 19.188], [2.834, 6.55, 21.029], [3.926, 3.114, 15.635], [4.584, 5.436, 21.319], [1.083, 0.187, 21.305], [8.088, 6.875, 22.839], [9.522, 5.044, 14.946], [9.834, 1.307, 21.019], [3.916, 2.792, 18.327], [0.736, 7.06, 14.322], [10.029, 6.011, 17.179], [6.398, 2.223, 15.006], [4.582, 9.315, 22.777], [4.584, 6.874, 22.842], [4.315, 0.138, 19.119], [6.332, 9.278, 20.824], [4.583, 4.061, 22.788], [9.835, 6.552, 21.017], [4.582, 1.619, 22.834], [9.835, 9.281, 20.822], [6.335, 8.025, 22.41], [0.849, 5.564, 15.594], [8.194, 10.418, 19.172], [2.834, 9.276, 20.823], [4.905, 6.302, 17.182], [9.907, 4.386, 18.66], [1.089, 2.943, 18.422], [6.43, 1.846, 18.008], [1.083, 5.435, 21.318], [9.835, 8.023, 22.404], [1.085, 4.061, 22.79], [1.084, 1.619, 22.836], [2.51, 5.65, 17.036], [2.834, 8.024, 22.41], [2.833, 1.302, 21.018], [7.211, 4.696, 14.208], [2.769, 1.195, 18.508], [9.834, 2.768, 22.417], [6.334, 2.768, 22.416], [10.24, 8.835, 11.735], [9.705, 8.011, 13.467], [8.083, 4.061, 22.792], [9.613, 0.798, 16.684], [2.832, 4.026, 20.834], [6.252, 4.616, 16.99], [0.924, 0.636, 14.923], [4.582, 0.186, 21.304], [1.079, 6.874, 22.84], [6.334, 1.302, 21.021], [5.223, 4.152, 14.58], [2.374, 2.0, 14.825], [8.084, 1.619, 22.838], [2.723, 4.372, 18.623], [5.769, 10.271, 16.237], [7.958, 9.094, 12.458], [1.057, 0.218, 19.161], [1.083, 9.314, 22.776], [8.086, 5.738, 16.331], [8.084, 0.189, 21.304], [4.064, 7.988, 17.886], [3.105, 10.125, 11.801], [5.187, 1.646, 16.533], [2.834, 2.768, 22.414], [8.714, 2.674, 19.098], [4.483, 5.359, 19.058], [1.923, 8.042, 18.506], [1.088, 5.513, 19.262], [8.602, 3.866, 17.037], [6.895, 10.19, 14.215], [6.761, 7.178, 17.165], [6.191, 9.308, 18.334], [9.123, 2.803, 14.859], [5.26, 9.361, 13.096]]}, "structure_after_r2SCAN": {"cell_angstrom": [10.5, 10.5, 28.0], "elements": "O O Si O Si O O O O O Si Si O O O O O O O Si O O Si O O O O O Si O O O O Si O Si O Si O O Si O O O Si O O O Si O Si Si Si Si Si O O O O O O O O O Si Si Si Si O Si O Si Hf O O O Hf Hf O O O O O O Hf Hf O O O O O O O O O O O O O O O Hf Hf O O Hf Hf O O Hf Hf O O O Hf O O Hf Hf Hf O Hf O O O O O Hf O O Hf Hf O Hf O O O O Hf Hf O O Hf Hf O O Pm O O Pm O Pm Pm O", "tags": "0001001101111000001110110011010100000101011001001011111111001111100000001122122121212221211112212222221121111222212211221121211222112111121211121111111111", "positions_angstrom": [[3.497, 2.172, 6.255], [4.709, 10.22, 8.582], [0.591, 2.062, 8.617], [7.359, 2.469, 9.408], [2.102, 1.363, 6.265], [1.678, 7.81, 5.158], [0.529, 2.067, 10.233], [4.281, 4.608, 12.807], [9.574, 1.588, 8.274], [8.662, 0.263, 10.39], [6.985, 3.998, 9.692], [9.566, 5.17, 11.192], [5.805, 4.04, 10.772], [1.025, 2.388, 5.6], [9.637, 4.157, 6.348], [4.038, 8.484, 5.81], [7.383, 0.137, 8.224], [5.687, 0.768, 6.415], [4.783, 8.421, 10.634], [5.06, 5.236, 11.568], [10.235, 6.216, 10.211], [10.448, 8.305, 8.89], [4.588, 1.046, 9.593], [8.314, 4.548, 10.424], [1.365, 6.654, 7.538], [8.922, 6.267, 7.969], [8.262, 8.062, 9.992], [2.333, 7.804, 9.803], [2.509, 8.99, 5.916], [7.828, 7.21, 14.365], [2.26, 10.498, 5.39], [3.321, 1.722, 10.398], [4.19, 7.248, 8.186], [8.236, 1.189, 9.092], [9.948, 6.637, 5.623], [6.011, 10.142, 7.557], [7.526, 5.428, 5.928], [3.896, 7.396, 9.781], [5.747, 3.474, 6.33], [4.401, 6.294, 15.194], [4.978, 2.168, 6.87], [8.914, 6.092, 12.427], [0.159, 4.149, 11.755], [4.911, 2.234, 8.513], [9.001, 5.64, 6.477], [1.373, 3.762, 14.966], [5.216, 6.1, 6.29], [1.629, 1.094, 7.814], [0.224, 2.499, 11.771], [0.963, 3.523, 7.977], [4.706, 9.663, 11.68], [9.375, 7.18, 9.214], [0.036, 10.304, 15.789], [3.014, 1.245, 11.941], [7.463, 6.075, 13.235], [4.118, 5.974, 10.508], [6.246, 6.231, 12.195], [1.612, 1.959, 12.472], [6.573, 4.87, 8.383], [2.074, 9.091, 7.468], [9.543, 9.441, 14.791], [5.432, 0.452, 10.874], [9.5, 2.084, 12.697], [3.835, 1.651, 13.277], [8.801, 9.268, 11.013], [6.244, 4.941, 6.776], [4.938, 7.596, 6.818], [1.471, 7.997, 8.463], [6.199, 8.6, 7.09], [1.042, 6.544, 5.939], [1.518, 5.007, 5.655], [0.704, 3.779, 6.375], [9.518, 1.29, 18.534], [3.241, 0.931, 16.287], [6.179, 6.697, 20.879], [9.679, 4.174, 20.689], [6.651, 3.852, 18.467], [7.928, 5.581, 21.171], [7.924, 9.46, 22.625], [0.856, 9.355, 16.812], [6.178, 4.172, 20.687], [7.868, 5.484, 19.03], [2.678, 6.696, 20.88], [4.129, 3.138, 15.46], [4.428, 5.582, 21.171], [0.927, 0.334, 21.157], [7.931, 7.022, 22.691], [9.463, 5.056, 14.863], [9.677, 1.453, 20.871], [3.358, 2.712, 18.314], [0.762, 7.076, 14.212], [9.882, 6.214, 17.061], [6.826, 1.733, 14.781], [4.426, 9.461, 22.629], [4.428, 7.021, 22.694], [4.37, 0.166, 19.027], [6.175, 9.425, 20.675], [4.426, 4.208, 22.64], [9.678, 6.699, 20.869], [4.426, 1.766, 22.686], [9.678, 9.428, 20.673], [6.179, 8.171, 22.262], [0.776, 5.598, 15.484], [8.053, 10.621, 19.0], [2.678, 9.422, 20.675], [4.723, 6.514, 17.149], [9.676, 4.598, 18.538], [0.647, 3.263, 18.076], [6.083, 2.128, 17.745], [0.927, 5.582, 21.17], [9.678, 8.169, 22.256], [0.929, 4.208, 22.642], [0.927, 1.765, 22.688], [2.355, 5.856, 17.009], [2.678, 8.171, 22.262], [2.677, 1.448, 20.87], [7.091, 4.768, 14.161], [2.77, 0.93, 18.24], [9.678, 2.915, 22.269], [6.177, 2.914, 22.267], [10.288, 8.874, 11.631], [9.782, 8.039, 13.349], [7.926, 4.207, 22.643], [9.502, 0.91, 16.536], [2.676, 4.172, 20.686], [6.066, 4.875, 16.694], [0.915, 0.82, 14.872], [4.426, 0.332, 21.155], [0.923, 7.02, 22.691], [6.177, 1.449, 20.873], [5.073, 4.62, 14.618], [2.441, 2.105, 14.694], [7.927, 1.766, 22.69], [2.462, 4.41, 18.51], [5.882, 10.106, 16.253], [8.015, 9.017, 12.405], [0.914, 0.524, 19.012], [0.926, 9.46, 22.628], [7.975, 5.915, 16.225], [7.927, 0.335, 21.156], [3.876, 8.119, 17.971], [3.116, 10.127, 11.806], [5.329, 1.514, 16.127], [2.678, 2.914, 22.265], [8.417, 2.872, 18.988], [4.399, 5.284, 18.837], [1.699, 7.898, 18.33], [0.917, 5.678, 19.139], [8.357, 4.039, 16.916], [7.047, 9.922, 14.299], [6.611, 7.336, 17.118], [6.168, 9.341, 18.322], [8.95, 2.817, 14.798], [5.302, 9.381, 13.102]]}, "notes_on_the_results": {"known_limit": "Where our DFT code holds a lanthanide's 4f shell in the core, it uses pslibrary's PAW files with an added f projector. That projector was set by agreement with VASP, so a repeat in VASP isn't wholly independent. "}, "run_times": ["melt and quench of 2 cells with the learned potential PET-MAD, 64 runs (154 atoms): 2,827 to 5,290 s each on 4 vCPUs (AMD EPYC).", "r²SCAN relaxation in our DFT code, 128 runs (154 atoms): 116 to 854 s each on 16 vCPUs (AMD EPYC, Intel Xeon).", "HSE06 single point in our DFT code, 4 runs (154 atoms): 492 to 603 s each on 16 vCPUs (AMD EPYC)."]}